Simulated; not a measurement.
{"formula": "Mg2NiZn2", "space_group": "Ibam", "property": "electric field gradients and quadrupole couplings", "method": {"name": "r²SCAN", "program": "our DFT code", "known_error": "In our tests on 74 crystals, 83 quadrupole couplings of various elements lay typically 10% from the measured ones, and within 25% four times in five, though small ones can be far off."}, "notes": ["The gradients are for atoms at rest. Vzz is the tensor's principal value of largest size. A coupling is the size of eQVzz/h, for the isotope's tabulated quadrupole moment Q (Stone, IAEA, INDC(NDS)-0833, 2021).", "The gradient at Ni is less sure than the known error says. In our repeats of gradients over 0.3 × 10²¹ V/m² that passed our other checks, our DFT code's and VASP's sizes differed by over a quarter at 17 of 48 sites of Ni and 12 of 44 of Ir, against 4% of all others."], "caution": "Some of these results are doubtful; see the notes after them.", "values": {"sites": {"Mg": {"Vzz_1e21_V_per_m2": -1.1, "asymmetry": 0.5, "isotope": "25Mg", "quadrupole_coupling_size_MHz": 5.28, "highest_NQR_line_MHz": 1.52}, "Ni": {"Vzz_1e21_V_per_m2": -4.29, "asymmetry": 0.3, "isotope": "61Ni", "quadrupole_coupling_size_MHz": 16.8, "highest_NQR_line_MHz": 8.52}, "Zn": {"Vzz_1e21_V_per_m2": -3.37, "asymmetry": 0.1, "Vzz_axis": "at 31° to its shortest bond (to Ni)", "isotope": "67Zn", "quadrupole_coupling_size_MHz": 9.95, "highest_NQR_line_MHz": 2.98}}}, "structure": {"cell": {"a": 5.495, "b": 11.821, "c": 4.967}, "sites": [["Mg", "8j", 0.1803, 0.1744, 0], ["Ni", "4a", 0, 0, 0.25], ["Zn", "8j", 0.1618, 0.4198, 0]], "relaxed_in": "r²SCAN", "starting_structure": "a calculated one from the Open Quantum Materials Database"}, "ground_state": {"method": "r²SCAN", "program": "our DFT code", "energy_above_hull_meV_per_atom": 115, "magnetic_order": "none"}, "notes_on_the_results": {"notes": ["Among the atoms of Zn, Vzz lies along 2 different directions.", "At Mg and Ni, a coarser mesh of k-points may change the gradient by up to a quarter, or by 0.04 × 10²¹ V/m² where it is small."]}, "run_times": {"this_property": ["Our DFT code, r²SCAN single point with electric field gradients, 2 runs (10 atoms): 17 s (1,176 k-points) and 33 s (2,560 k-points) on 16 vCPUs (Intel Xeon)."]}}